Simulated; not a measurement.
{"formula": "NiCu3", "space_group": "R-3m", "property": "optical response and colour of a metal", "method": {"name": "r²SCAN", "program": "dft", "known_error": "In our tests on 21 metals, its reflectance near 633 nm missed the measured one by 4 percentage points in the median, but by 19 to 28 in copper, TiN and AuAl₂, and in an earlier test by 38 in VN."}, "notes": ["The spectrum is that of independent particles, without local fields or spin–orbit coupling. The free electrons' damping isn't calculated, but taken as 0.1 eV. The transitions between bands are smeared by 0.1 eV, and their lifetimes, which would smooth peaks and dips, are left out.", "A reflectance is a flat surface's at normal incidence, and the colour is that of its mirror reflection in daylight. They and ε are means over polarisations. The film is free-standing and has that mean ε, and the sunlight is AM1.5G. The sphere is far smaller than the wavelength, and a value for a range is a mean over photon energy.", "r²SCAN puts the filled d bands of Cu too high, so any transitions from them begin too low, in a true metal by some tenths of an eV. These are the figures of the magnetic order that is given, and can change much with that order. The plasma energy and colour can be far off if the moments are false.", "The lowest plasmon is taken as the first energy at which ε₁ rises through zero with an ε₂ under 2, or under 5 if that zero is sharp. The strongest peak of energy loss can lie far higher. Over 8 eV ε₁ often grazes zero, so the plasmon can be many eV wide, and another zero could have counted. Its energy hasn't been tested against measurement."], "caution": "The crystal's structure or ground state is in some doubt; see the notes after the results.", "values": {"unscreened_plasma_energy_of_free_electrons_eV": 7.0, "least_unscreened_plasma_energy_over_polarisations_eV": 6.65, "polarisation_of_plasmon_and_onset": "none, as they are those of the mean ε", "lowest_plasmon_eV": 10.6, "interband_onset_eV": null, "reflectance_percent": {"450 nm": 59, "550 nm": 65, "633 nm": 68, "650 nm": 68}, "permittivity_at_633_nm": {"ε1": -12, "ε2": 16}, "interband_ε2": {"0.5 eV": 61, "0.75 eV": 43, "1 eV": 29, "1.25 eV": 21, "1.5 eV": 17, "2 eV": 15, "3 eV": 8.7, "5 eV": 5.4}, "plasmonic_quality_−ε1/ε2_at_633_nm": 0.76, "colour_CIELAB": {"L*": 85, "a*": 0, "b*": 5, "C*": 5}, "sunlight_absorbed_by_an_opaque_piece_percent": 27, "daylight_through_a_10_nm_film_percent": 29, "width_of_hyperbolic_range_eV": 0.0, "absorption_of_a_small_sphere_in_water_um2_per_um3": {"400 to 700 nm": 21, "700 to 1350 nm": 3.7}, "mean_interband_ε2_from_800_to_2500_nm": 32}, "structure": {"cell": {"a": 2.503, "c": 24.64}, "sites": [["Ni", "3a", 0, 0, 0], ["Cu", "3b", 0, 0, 0.5], ["Cu", "6c", 0, 0, 0.251]], "relaxed_in": "r²SCAN", "starting_structure": "a calculated one from the Alexandria database"}, "ground_state": {"method": "r²SCAN", "program": "dft", "energy_above_hull_meV_per_atom": 16, "magnetic_order": "ferromagnetic", "kind_of_order_is_decided_in_this_method": false}, "notes_on_the_results": {"notes": ["The free electrons' plasma energy is 7.00 eV (7.2 across c and 6.6 along c). The mean ε₁ first rises through zero at 4.74 eV, but with an ε₂ of 4.1 that is too damped to count as a plasmon. With such a loss a zero counts only if its width is under a fifth of its energy, and this one's width is 1.19 eV. The lowest zero that is sharp, or has little loss, is the plasmon at 10.60 eV.", "Up to 8 eV, the mean ε₂ of the transitions between bands has a local peak of 7.8 at 5.3 eV. It is already over 1 at 0.3 eV, the lowest energy that is looked at, so no onset is given. A clear window, in which it stays under 1 just above the plasmon, is looked for only where the plasmon lies under 5 eV.", "Between 0.5 and 5 eV, a small sphere of it in water absorbs with its most prominent peak at 4.44 eV, where its cross-section for each volume is 88 μm² per μm³ and ε is −1.6 + 4.6i. The sphere's plasmon needs ε₁ near −3.5 and a small ε₂.", "The remaining notes are on the crystal's structure and ground state.", "The magnetic order is undecided, since the lowest states are too close to rank with confidence. DFT often gives a metal weak moments that the real one lacks, so this one's may not be real."]}, "run_times": {"this_property": ["r²SCAN single point with independent-particle optics (4 atoms, 5,400 k-points, 21 empty bands, spin-polarised): 2.1 min on 16 vCPUs (AMD EPYC)."]}}